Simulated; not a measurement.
{"formula": "La2Au3Zn4Ge", "space_group": "P-4m2", "property": "orbital make-up of the electronic states", "method": {"name": "r²SCAN, with Löwdin's projections of the states", "program": "our DFT code", "known_error": "In our tests on 61 crystals, our DFT code and VASP agreed within 0.05 eV on a centre and 1 point on a share nine times in ten, but another choice of orbitals often changes a share by 10 to 60% of itself, and typically moves a centre by 0.1 eV, or by 0.3 for an early metal's d and 0.7 for a metal's p."}, "notes": ["Our DFT code projects the states on free atoms' orbitals, made orthogonal by Löwdin's method, and our own script averages over energy, so counts and shares are approximate.", "A shell's centre is the mean energy of the middle 80% of its filled states, over all its element's atoms, and its marks are the means around their 10% and 90% points. Its count includes its share of the bonds, so a formally empty shell has one too.", "In our tests against measurement (in arXiv:1505.05245 and arXiv:2007.11150), r²SCAN put the d states of Zn and Cd 1.6 to 3.2 eV too high.", "Energies are from the Fermi level, and states are counted down to −12 eV, or −17 for La 5d, Zn 3d, Ge 4s and Ge 4p. A shell may have gaps between its marks, so its centre is a mean and needn't be a level. Weight in a distant band can pull a mark far out, and the centre too.", "Densities of states are of both spins, and are converged to about 5%, except beside narrow peaks and in dips. Those at the Fermi level are averaged over about 0.1 eV, so beside a steep edge they take in its tail.", "The d shell of La is wide enough to take in part of the neighbours' states, so its weight in the filled states and at the Fermi level can be too high.", "The f shell of La is empty in the free atom, so its count is mixed in from other states, and its weight in the filled states and at the Fermi level depends much on the projection.", "These states are calculated without spin–orbit coupling, which would split Au 5d."], "caution": "Some of these results are doubtful; see the notes after them.", "values": {"filled_shells": {"La 5d": {"electrons_per_atom": 2.4, "centre_eV": -2.44, "lower_mark_eV": -6.7, "upper_mark_eV": -0.2}, "La 4f": {"electrons_per_atom": 0.2, "centre_eV": -1.85, "lower_mark_eV": -5.6, "upper_mark_eV": -0.1}, "Au 5d": {"electrons_per_atom": 9.7, "centre_eV": -4.98, "lower_mark_eV": -6.6, "upper_mark_eV": -4.0}, "Zn 3d": {"electrons_per_atom": 10.0, "centre_eV": -7.5, "lower_mark_eV": -7.8, "upper_mark_eV": -6.6}, "Ge 4s": {"electrons_per_atom": 1.6, "centre_eV": -8.57, "lower_mark_eV": -10.4, "upper_mark_eV": -3.2}, "Ge 4p": {"electrons_per_atom": 3.5, "centre_eV": -3.07, "lower_mark_eV": -6.9, "upper_mark_eV": -0.7}}, "states_at_the_fermi_level_per_eV_per_atom": 0.64, "mean_states_per_eV_per_atom_in_ranges_from_the_fermi_level": {"−1.5 to 0 eV": 0.42, "−0.3 to 0 eV": 0.54, "0 to 0.3 eV": 0.66, "0 to 1.5 eV": 0.45}, "shares_at_the_fermi_level_percent": {"La 5d": 43, "Ge 4p": 5, "La 4f": 5, "Au 5d": 4, "Zn 3d": 1, "Ge 4s": 1, "the rest": 43}, "states_at_the_fermi_level_per_eV_per_atom_of_its_element": {"La 5d": 1.37, "La 4f": 0.15, "Au 5d": 0.075, "Zn 3d": 0.011, "Ge 4s": 0.035, "Ge 4p": 0.33}}, "structure": {"cell": {"a": 4.399, "c": 10.577}, "sites": [["La", "2g", 0, 0.5, 0.2463], ["Au", "1a", 0, 0, 0], ["Au", "2g", 0, 0.5, 0.6318], ["Zn", "1c", 0.5, 0.5, 0.5], ["Zn", "1d", 0, 0, 0.5], ["Zn", "2g", 0, 0.5, 0.8706], ["Ge", "1b", 0.5, 0.5, 0]], "relaxed_in": "r²SCAN", "starting_structure": "a calculated one from the Alexandria database"}, "ground_state": {"method": "r²SCAN", "program": "our DFT code", "energy_above_hull_meV_per_atom": 50, "magnetic_order": "none"}, "notes_on_the_results": {"notes": ["Within 1.5 eV of the Fermi level the density of states, per eV and atom and averaged over about 0.1 eV, is highest (0.69) at +0.10 eV. It stays above half of that from −1.08 to +0.97 eV. Within 1.5 eV of the Fermi level it is lowest (0.30) at −1.30 eV.", "The rest of the states lies in shells that aren't named, such as most elements' outer s, or in no orbital, as between the atoms. At the Fermi level it is so large that the named shells are a poor description. Most metals' empty p shells aren't projected on, so their neighbours' counts and shares take in part of that weight."]}, "run_times": {"this_property": ["Our DFT code, r²SCAN single point with density of states (10 atoms, 256 k-points, 1,575-point k-mesh for the density of states): 38 s on 16 vCPUs (AMD EPYC)."]}}